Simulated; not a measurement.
{"title": "The residual resistivity of NiSi (MnP type) with Mo on sites of Ni, 3.1 for each 100 of all its sites, which is 6% of its Ni sites", "composition, at.%": {"Ni": 46.9, "Si": 50.0, "Mo": 3.1}, "the perfect crystal": "NiSi (MnP type), Pnma (62)", "series": ["The residual resistivity of NiSi (MnP type) with Mo on sites of Ni", "The residual resistivity of NiSi (MnP type) with defects, about 3 for each 100 of all the crystal's sites", "The residual resistivity of silicides with Mo on sites of the other element, about 3 for each 100 of all the crystal's sites"], "method": "The Kubo–Greenwood formula, summed by our own script on the levels and velocities of plane-wave PAW DFT in VASP 6.6.1, in r²SCAN, PBEsol and LDA, all on structures that PBEsol relaxed at 400 eV on 2×2×2 k-points. Each method has one self-consistent run on each cell, on 8 other inequivalent k-points, at 400 eV, with a Gaussian smearing of 0.1 eV and the PBE PAW datasets Si, Ni and Mo. These cells have no spin, since PBEsol, begun with parallel moments, had kept none over 0.15 μB by the end of its relaxation, though its iterations can lose weak ones. A periodic cell conducts perfectly by itself, so each one's conductivity, as a mean over directions, was summed with an added scattering rate η of 0.1 to 0.5 eV (a Lorentzian's half width), and fitted to 1/(ρ + aη) + cη. The result is the cells' mean ρ, and the extrapolation is our own. The atoms are at rest, so it leaves out phonons, as well as grain boundaries, surfaces, spin–orbit coupling and localisation beyond the cell.", "structures found by": "Three supercells of different shapes each had 96 Ni and 96 Si sites. In each, 6 random Ni atoms were replaced by Mo. Each cell was shaken and relaxed on the learned potential PET-MAD, and PBEsol then relaxed its atoms and its cell. The disorder is frozen in, and wasn't annealed. We didn't calculate whether the crystal would hold so much, or would hold it in this form, so a real film may instead have other defects, clusters or a second phase.", "our tests": "We compared about 680 of our results with about 3 defects for each 100 sites, in PBEsol, with the dilute limit by another method and program, which they needn't match exactly. In hosts with ample carriers, about 530 defects with no spin gave a median of 0.99 times that limit, with four fifths between 0.78 and 1.22 times, and all between 0.3 and 2.5. Another 70 weak scatterers, whose limit is under 5 µΩ·cm, gave 0.8 to 2.3 times, and 34 that were run with spin 0.2 to 1.9. In semimetals and other hosts with few carriers, 46 gave 0.1 to 3.3 times. That leaves out the cases that we call unresolved and ten whose guests lay in another place, and no larger amount was compared. The functionals share these errors, so their spread is no bound on them.", "lab check": "This method narrowly passed its lab check on crystals. r²SCAN (or PBEsol, for three with moments) was off by a factor of 1.32 on average, where our limit for passing is 1.35, against the measured residual resistivities of 21 crystals with 2 to 26% of vacancies or solutes. It gave 0.6 to 1.3 times the measured value, but 3.5 times for one nitride whose perfect crystal is unstable. It put in the right order all ten pairs that differ only in amount, and whose measured values differ by over 20%. None had interstitials or exchanged atoms, and none was of NiAl, TiN, Ru, Mo, Rh or Ir.", "doubts": ["Some of these results are doubtful; see the notes after them."], "results": {"r²SCAN": {"the residual resistivity, in µΩ·cm": 74.6, "the same from each cell alone, µΩ·cm": [66.2, 81.0, 76.6], "the same from η of 0.2 to 0.6 eV, µΩ·cm": 78.8, "the same for the perfect crystal, which should give zero, µΩ·cm": 0.9, "states at the Fermi level, per eV and atom": 0.28, "the perfect crystal's states there": 0.26}, "PBEsol": {"the residual resistivity, in µΩ·cm": 76.9, "the same from each cell alone, µΩ·cm": [65.6, 85.0, 80.2], "the same from η of 0.2 to 0.6 eV, µΩ·cm": 81.0, "the same for the perfect crystal, which should give zero, µΩ·cm": 1.0, "states at the Fermi level, per eV and atom": 0.3, "the perfect crystal's states there": 0.27}, "LDA": {"the residual resistivity, in µΩ·cm": 77.0, "the same from each cell alone, µΩ·cm": [65.5, 85.4, 80.0], "the same from η of 0.2 to 0.6 eV, µΩ·cm": 81.0, "the same for the perfect crystal, which should give zero, µΩ·cm": 0.9, "states at the Fermi level, per eV and atom": 0.3, "the perfect crystal's states there": 0.27}}, "the methods' range, as % of their mean": 3, "the resistivity over the number of defects for each 100 of all the sites, µΩ·cm": {"r²SCAN": 24, "PBEsol": 25, "LDA": 25}, "each element's rough share of the states at the Fermi level within the atoms' spheres, in r²SCAN, %": {"Ni": 72, "Si": 17, "Mo": 11}, "the relaxed cells, in PBEsol": {"density, g/cm³": 6.14, "the perfect crystal's density, g/cm³": 6.09, "swelling over the perfect crystal with as many sites, % by volume (unsure by 0.5 points or more)": 1.8, "the largest principal strain of any cell against the perfect crystal, at equal volumes, % (unsure by up to 2 points)": 3.0, "rms move of the atoms from their sites, Å": 0.1, "shortest and typical distance from an atom of the first element to the nearest of the second, Å": {"Mo–Mo": [2.61, 4.19], "Mo–Ni": [2.63, 2.69], "Mo–Si": [2.35, 2.38], "Ni–Ni": [2.51, 2.64], "Ni–Si": [2.21, 2.27], "Si–Si": [2.43, 2.62]}}, "the first cell": {"vectors, Å": [[0.0, 6.466, -11.394], [-10.503, -6.443, -5.684], [-10.496, 6.437, 5.679]], "atoms, Å": [["Si", -14.8, 0.82, -5.25], ["Si", -14.09, 2.43, -2.39], ["Si", -11.42, 2.39, -0.48], ["Si", -12.18, 0.79, -3.31], ["Si", -14.8, 0.78, 0.36], ["Si", -13.96, 8.81, -8.21], ["Si", -11.46, 8.88, -6.13], ["Si", -12.15, 7.24, -9.01], ["Si", -14.81, 4.06, -10.96], ["Si", -14.13, 5.69, -8.12], ["Si", -11.46, 5.66, -6.1], ["Si", -12.22, 4.08, -8.96], ["Si", -14.78, 4.04, -5.2], ["Si", -14.02, 5.61, -2.38], ["Si", -11.4, 5.64, -0.47], ["Si", -12.16, 4.02, -3.24], ["Si", -14.79, 4.03, 0.5], ["Si", -3.46, -0.74, -2.47], ["Si", -11.43, 12.09, -6.2], ["Si", -12.12, 4.0, 2.31], ["Si", -14.7, 7.28, -5.21], ["Si", -3.52, 2.43, -8.07], ["Si", -11.45, 8.87, -0.42], ["Si", -12.16, 7.29, -3.28], ["Si", -9.54, -2.37, -5.29], ["Si", -8.84, -0.85, -2.43], ["Si", -6.24, 5.57, -11.78], ["Si", -6.99, -2.39, -3.45], ["Si", -9.75, 0.75, -10.88], ["Si", -8.83, 2.45, -7.9], ["Si", -6.15, 2.44, -6.24], ["Si", -6.88, 0.83, -8.81], ["Si", -9.68, 0.75, -5.27], ["Si", -8.83, 2.39, -2.4], ["Si", -6.19, 2.35, -0.49], ["Si", -6.94, 0.81, -3.22], ["Si", -9.52, 0.74, 0.44], ["Si", -8.83, 8.81, -8.21], ["Si", -6.11, 8.91, -6.13], ["Si", -6.93, 7.21, -9.01], ["Si", -9.64, 4.04, -11.06], ["Si", -8.9, 5.67, -8.19], ["Si", -6.09, 5.58, -6.04], ["Si", -6.85, 4.09, -8.87], ["Si", -9.65, 4.13, -5.28], ["Si", -8.8, 5.66, -2.36], ["Si", -6.24, 5.68, -0.46], ["Si", -6.87, 3.98, -3.19], ["Si", -9.53, 4.02, 0.44], ["Si", -8.81, 5.58, 3.29], ["Si", -16.74, 5.63, -11.91], ["Si", -6.92, 4.0, 2.35], ["Si", -9.58, 7.26, -5.14], ["Si", -8.82, 8.95, -2.48], ["Si", -16.63, 2.39, -6.09], ["Si", -6.94, 7.25, -3.38], ["Si", -9.54, 7.29, 0.42], ["Si", -19.3, 2.43, -2.41], ["Si", -16.7, 2.42, -0.5], ["Si", -17.44, 0.78, -3.27], ["Si", -9.54, 10.45, -5.31], ["Si", -19.37, 5.64, -8.2], ["Si", -16.54, 5.77, -6.07], ["Si", -17.4, 4.09, -8.96], ["Si", -4.26, 0.81, -5.31], ["Si", -3.64, 2.37, -2.39], ["Si", -11.46, -4.03, -6.15], ["Si", -1.65, 0.81, -3.28], ["Si", -4.28, 0.77, 0.43], ["Si", -14.1, 2.41, -13.82], ["Si", -11.51, 2.46, -11.84], ["Si", -12.16, 0.83, -14.69], ["Si", -4.23, 4.09, -10.98], ["Si", -3.53, 5.67, -8.1], ["Si", -11.51, -0.79, -11.78], ["Si", -1.66, 4.08, -8.95], ["Si", -4.27, 4.01, -5.22], ["Si", -14.07, -0.81, -8.05], ["Si", -11.51, -0.83, -6.16], ["Si", -12.23, -2.45, -8.94], ["Si", -14.83, -2.45, -5.23], ["Si", -14.08, -0.8, -2.44], ["Si", -11.48, 5.64, -11.87], ["Si", -12.23, -2.44, -3.3], ["Si", -14.77, 0.83, -10.89], ["Si", -14.1, 2.44, -8.07], ["Si", -11.51, 2.45, -6.17], ["Si", -12.22, 0.86, -8.96], ["Si", -9.55, -5.66, -5.27], ["Si", -8.88, 2.43, -13.96], ["Si", -6.05, 2.54, -11.73], ["Si", -17.45, 7.28, -9.07], ["Si", -9.6, -2.37, -10.8], ["Si", -8.88, -0.79, -8.11], ["Si", -6.18, -0.78, -6.12], ["Si", -17.43, 4.1, -3.39], ["Ni", -15.72, 0.78, -1.81], ["Ni", -13.15, 2.43, -4.6], ["Ni", -10.61, 2.43, -3.94], ["Ni", -13.08, 0.79, -1.11], ["Ni", -15.65, 7.42, -7.49], ["Ni", -13.12, 2.37, 1.02], ["Ni", -10.52, 2.37, 1.71], ["Ni", -13.05, 7.23, -6.77], ["Ni", -15.64, 4.05, -7.43], ["Ni", -13.19, 5.67, -10.34], ["Ni", -10.58, 5.62, -9.66], ["Ni", -13.13, 4.1, -6.76], ["Ni", -15.74, 4.05, -1.79], ["Ni", -13.14, 5.63, -4.57], ["Ni", -10.57, 5.67, -3.85], ["Ni", -13.08, 4.01, -1.04], ["Ni", -13.1, 5.65, 1.03], ["Ni", -10.5, 5.66, 1.74], ["Ni", -12.99, 10.49, -6.85], ["Ni", -5.11, 0.8, -7.47], ["Ni", -13.15, 8.93, -4.61], ["Ni", -10.56, 8.91, -3.92], ["Ni", -13.02, 7.25, -1.08], ["Ni", -10.51, 4.03, -13.22], ["Ni", -7.96, -0.68, -4.63], ["Ni", -5.27, -0.69, -3.99], ["Ni", -7.87, 3.93, -12.59], ["Ni", -10.52, 0.82, -7.45], ["Ni", -5.22, 2.45, -9.56], ["Ni", -7.87, 0.68, -6.73], ["Ni", -10.46, 0.77, -1.79], ["Ni", -5.25, 2.36, -3.95], ["Ni", -7.85, 0.75, -1.04], ["Ni", -10.51, 7.26, -7.44], ["Ni", -7.9, 2.39, 1.02], ["Ni", -5.31, 2.36, 1.74], ["Ni", -10.51, 4.07, -7.47], ["Ni", -7.94, 5.49, -10.35], ["Ni", -5.26, 5.67, -9.59], ["Ni", -7.84, 4.27, -6.77], ["Ni", -10.43, 4.02, -1.76], ["Ni", -7.9, 5.47, -4.52], ["Ni", -5.25, 5.64, -3.88], ["Ni", -7.82, 4.0, -1.03], ["Ni", -10.47, 10.45, -7.52], ["Ni", -7.91, 5.66, 1.06], ["Ni", -15.8, -0.8, -3.94], ["Ni", -7.83, 10.35, -6.84], ["Ni", -10.43, 7.3, -1.78], ["Ni", -7.88, 8.97, -4.62], ["Ni", -15.78, 2.45, -9.61], ["Ni", -7.84, 7.39, -1.11], ["Ni", -10.42, 7.25, 3.89], ["Ni", -18.4, 2.36, -4.56], ["Ni", -15.78, 2.42, -3.9], ["Ni", -18.35, 0.8, -1.1], ["Ni", -10.5, 10.5, -1.73], ["Ni", -18.41, 5.6, -10.41], ["Ni", -15.8, 5.7, -9.67], ["Ni", -5.22, 0.63, -1.75], ["Ni", -2.68, 2.39, -4.61], ["Ni", -10.56, -4.03, -9.56], ["Ni", -2.56, 0.83, -1.07], ["Ni", -5.15, 7.24, -7.44], ["Ni", -13.17, -4.05, -4.63], ["Ni", -10.58, -4.0, -3.99], ["Ni", -13.11, 0.84, -12.44], ["Ni", -5.1, 4.06, -7.46], ["Ni", -2.63, 5.66, -10.32], ["Ni", -10.55, -0.8, -15.36], ["Ni", -2.55, 4.05, -6.74], ["Ni", -5.2, 4.05, -1.73], ["Ni", -13.2, -0.81, -10.26], ["Ni", -10.67, -0.82, -9.52], ["Ni", -13.13, -2.47, -6.75], ["Ni", -15.71, 4.06, -13.21], ["Ni", -13.2, -0.84, -4.64], ["Ni", -10.6, -0.86, -3.92], ["Ni", -13.13, 4.05, -12.49], ["Ni", -15.73, 0.79, -7.49], ["Ni", -13.17, 2.48, -10.3], ["Ni", -10.59, 2.49, -9.59], ["Ni", -13.11, 0.82, -6.75], ["Ni", -10.53, 0.82, -13.15], ["Ni", -7.96, -4.02, -4.74], ["Ni", -15.79, 2.32, 1.65], ["Ni", -10.48, -2.43, -7.47], ["Ni", -7.93, -0.59, -10.2], ["Ni", -15.71, 5.68, -3.88], ["Ni", -7.84, -2.36, -6.79], ["Mo", -5.13, 4.06, -13.34], ["Mo", -7.96, 2.4, -10.28], ["Mo", -7.97, 2.44, -4.74], ["Mo", -7.79, 7.21, -6.68], ["Mo", -18.28, 4.13, -6.64], ["Mo", -7.83, 0.9, -12.41]]}, "notes_on_the_results": {"doubts": ["A cell changed its shape by 3%, which a film's surroundings might not allow."]}, "run_times": ["relaxations with the learned potential PET-MAD, and not DFT, 4 runs (192 atoms): 35 to 1,627 s each on 4 vCPUs (AMD EPYC).", "PBEsol test for moments, in VASP, 4 runs (192 atoms): 892 to 1,647 s each on 32 vCPUs (AMD EPYC, Intel Xeon).", "PBEsol relaxation, in VASP, 4 runs (192 atoms): 1,299 to 3,921 s each on 32 vCPUs (AMD EPYC).", "r²SCAN single point with optical matrix elements, in VASP, 6 runs (192 atoms): 1,381 to 3,348 s each on 32 vCPUs (AMD EPYC, Intel Xeon).", "PBEsol single point with optical matrix elements, in VASP, 6 runs (192 atoms): 1,240 to 1,924 s each on 32 vCPUs (AMD EPYC).", "LDA single point with optical matrix elements, in VASP, 6 runs (192 atoms): 884 to 2,601 s each on 32 vCPUs (AMD EPYC, Intel Xeon)."]}